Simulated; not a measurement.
{"formula": "Sr2Cu3ZnAl4", "space_group": "P-4m2", "property": "optical response and colour of a metal", "method": {"name": "r²SCAN", "program": "dft", "known_error": "In our tests on 21 metals, its reflectance near 633 nm missed the measured one by 4 percentage points in the median, but by 19 to 28 in copper, TiN and AuAl₂, and in an earlier test by 38 in VN."}, "notes": ["The spectrum is that of independent particles, without local fields or spin–orbit coupling. The free electrons' damping isn't calculated, but taken as 0.1 eV. The transitions between bands are smeared by 0.1 eV, and their lifetimes, which would smooth peaks and dips, are left out.", "A reflectance is a flat surface's at normal incidence, and the colour is that of its mirror reflection in daylight. They and ε are means over polarisations. The film is free-standing and has that mean ε, and the sunlight is AM1.5G. The sphere is far smaller than the wavelength, and a value for a range is a mean over photon energy.", "r²SCAN puts the filled d bands of Cu too high, so any transitions from them begin too low, in a true metal by some tenths of an eV.", "The lowest plasmon is taken as the first energy at which ε₁ rises through zero with an ε₂ under 2, or under 5 if that zero is sharp. The strongest peak of energy loss can lie far higher. Over 8 eV ε₁ often grazes zero, so the plasmon can be many eV wide, and another zero could have counted. Its energy hasn't been tested against measurement."], "values": {"unscreened_plasma_energy_of_free_electrons_eV": 5.45, "least_unscreened_plasma_energy_over_polarisations_eV": 4.61, "polarisation_of_plasmon_and_onset": "across c", "lowest_plasmon_eV": 12.49, "interband_onset_eV": null, "reflectance_percent": {"450 nm": 60, "550 nm": 63, "633 nm": 69, "650 nm": 70}, "permittivity_at_633_nm": {"ε1": -11, "ε2": 12}, "interband_ε2": {"0.5 eV": 54, "0.75 eV": 36, "1 eV": 26, "1.25 eV": 23, "1.5 eV": 19, "2 eV": 11, "3 eV": 5.0, "5 eV": 4.8}, "plasmonic_quality_−ε1/ε2_at_633_nm": 0.95, "colour_CIELAB": {"L*": 84, "a*": 0, "b*": 4, "C*": 4}, "sunlight_absorbed_by_an_opaque_piece_percent": 30, "daylight_through_a_10_nm_film_percent": 33, "width_of_hyperbolic_range_eV": 0.0, "absorption_of_a_small_sphere_in_water_um2_per_um3": {"400 to 700 nm": 27, "700 to 1350 nm": 4.5}, "mean_interband_ε2_from_800_to_2500_nm": 29}, "structure": {"cell": {"a": 4.31, "c": 10.488}, "sites": [["Sr", "2g", 0, 0.5, 0.2487], ["Cu", "1a", 0, 0, 0], ["Cu", "2g", 0, 0.5, 0.6263], ["Zn", "1b", 0.5, 0.5, 0], ["Al", "1c", 0.5, 0.5, 0.5], ["Al", "1d", 0, 0, 0.5], ["Al", "2g", 0, 0.5, 0.8716]], "relaxed_in": "r²SCAN", "starting_structure": "a calculated one from the Alexandria database"}, "ground_state": {"method": "r²SCAN", "program": "dft", "energy_above_hull_meV_per_atom": 83, "magnetic_order": "none"}, "notes_on_the_results": {"notes": ["The free electrons' plasma energy is 5.45 eV (5.8 across c and 4.6 along c). The plasmon is given for light polarised across c, where the crystal conducts best. With the transitions between bands, the lowest plasmon lies at 12.49 eV, where that polarisation's ε₁ rises through zero and ε₂, with the free electrons' part, is 0.51. By axis, the lowest plasmons are: none under 8 eV across c and 2.94 eV along c.", "Up to 8 eV, the mean ε₂ of the transitions between bands has a local peak of 9.0 at 3.7 eV. For light polarised across c, the ε₂ of the transitions between bands is already over 1 at 0.3 eV, the lowest energy that is looked at, so no onset is given. A clear window, in which it stays under 1 just above the plasmon, is looked for only where the plasmon lies under 5 eV.", "At 633 nm, by axis, ε is −9.9 + 13i across c and −14 + 9.6i along c. Depending on the polarisation, it reflects 66% across c and 76% along c, a contrast of 11 points by the unrounded values.", "Between 0.5 and 5 eV, a small sphere of it in water absorbs with its most prominent peak at 2.81 eV, where its cross-section for each volume is 46 μm² per μm³ and ε is −2.1 + 3.3i for the polarisation that absorbs most. By 5 eV that cross-section has risen further, to 112. The sphere's plasmon needs ε₁ near −3.5 and a small ε₂.", "From 2.95 eV to 3.94 eV, ε₁ is negative for one polarisation and positive for another. But to count as hyperbolic it has to be larger in size than ε₂ in both, and no such range is 0.05 eV wide. Within that stretch it comes nearest at 3.10 eV, where ε is −3.7 + 6.0i across c and 2.8 + 4.6i along c."]}, "run_times": {"this_property": ["r²SCAN single point with independent-particle optics (10 atoms, 294 k-points, 147-point k-mesh for the optics, 121 bands, k·p interpolation between the k-points): 83 s on 4 vCPUs (AMD EPYC)."]}}